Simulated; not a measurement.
{"formula": "LaNi3Pt2", "space_group": "P6/mmm", "property": "magnetocrystalline anisotropy and orbital moments", "method": {"name": "r²SCAN with spin–orbit coupling, in the projected form, by second variation, summed by tetrahedra, without the spins' canting", "program": "dft", "known_error": "On 20 ferromagnetic metals in our tests, given their measured structures and orders, it had the measured easy direction for 16 and the anisotropy constant within a factor of two for 10, but another order can reverse its sign. r²SCAN has no unique form for spins that can tilt. On 60 random magnets with small cells, in the DFT code but with smearing, older PAW data and coarser k-meshes, the spin–orbit part in its multicollinear form, which we trust less, differed from the projected form's by a median of 21%, and had the other sign for 6."}, "notes": ["The anisotropy is for 0 K, and includes the dipolar energy. We haven't tested the orbital moments against measurements.", "The remaining notes are on the crystal's structure and ground state.", "r²SCAN can give a metal moments that are too large, or that the real one lacks, and can choose the wrong order."], "caution": "Some of these results are doubtful; see the notes after them.", "structure": {"cell": {"a": 5.195, "c": 4.159}, "sites": [["La", "1a", 0, 0, 0], ["Ni", "3g", 0.5, 0, 0.5], ["Pt", "2c", "1/3", "2/3", 0]], "relaxed_in": "r²SCAN", "starting_structure": "a calculated one from the Open Quantum Materials Database"}, "values": {"anisotropy_constant_MJ_per_m3": 0.29, "anisotropy_energy_meV_per_magnetic_atom": 0.059, "easy_axis": "c", "direction_is_clear_of_the_k_point_error": false, "spin_magnetisation_T": 0.23, "orbital_moments_μB": {"spins along c": {"La": -0.007, "Ni": 0.054, "Pt": 0.028}, "spins along a": {"La": -0.004, "Ni": 0.025, "Pt": 0.054}}}, "ground_state": {"method": "r²SCAN", "program": "dft", "energy_above_hull_meV_per_atom": 92, "magnetic_order": "ferromagnetic"}, "notes_on_the_results": {"notes": ["Spin–orbit coupling is added to the collinear state by second variation. In r²SCAN the spin moments within atomic spheres are La −0.06, Ni 0.67, Pt 0.15 μB.", "The easy axis comes out as c. Spins at right angles to it, along a, cost 0.059 meV per magnetic atom more, so K = 0.291 MJ/m³, to within about 0.146 from the k-points and how they are summed. K is too near its error, so which direction is easier isn't settled.", "In meV per magnetic atom, the energy along a less that along c is made of +0.070 from spin–orbit coupling in second variation with smearing, −0.009 from removing the smearing and −0.001 from the dipolar fields between the atoms (without a sample's shape). Half the change in each element's spin–orbit energy is La −0.009, Ni +0.227, Pt −0.129. That splits what two elements cause together equally between them, and would add up to the first part if second order were exact.", "Orbital moments are means over a site's atoms, projected on orthogonalised (Löwdin) atomic orbitals, in second variation, and positive where parallel to the atom's spin.", "The anisotropy field 2|K|/M would be 3.12 T and the hardness 2.58, but no field, magnetic hardness or energy product is given as a value, since K's sign isn't settled.", "The elements' parts nearly cancel, so second variation may be far off a self-consistent result.", "The dipolar part is summed over the spin density of the run without spin–orbit coupling. It leaves out each atom's field on itself, taking an atom to be all the points that lie nearest to it.", "In its projected form, r²SCAN sees the spin density only along the direction that is being tested, so a tilt of the spins away from that direction has no exchange field. Symmetry lets the spins cant when they lie along some of these directions. The projected form leaves out the energy of that canting, which can exceed the whole anisotropy, and reverse its sign.", "The finest k-mesh has 11,907 points. The directions' energies are summed on it by tetrahedra, which have no smearing but converge more slowly with the k-mesh. The density, the spin and orbital moments and the elements' shares have a Gaussian smearing of 0.1 eV. The PAW data and the cutoff, of 627 eV, are the defaults of the DFT code.", "The remaining notes are on the crystal's structure and ground state.", "The crystal lies 92 meV per atom above another structure of this formula, one built by analogy with a form of LaNi₃Rh₂, in space group Cmmm."]}, "run_times": {"this_property": ["r²SCAN single point (6 atoms, 441 k-points, spin-polarised): 24 s on 4 vCPUs (Intel Xeon).", "NumPy and SciPy, dipolar sum over the spin density: 5 s on 4 vCPUs (Intel Xeon).", "r²SCAN single point with force-theorem magnetic anisotropy, continued from the converged state, 2 runs (6 atoms, 441 k-points, spin-polarised): 2.4 min (3,528-point k-mesh for the non-self-consistent bands) and 4.9 min (11,907-point k-mesh for the non-self-consistent bands) on 4 vCPUs (Intel Xeon).", "Together these used 31 vCPU-minutes."]}}